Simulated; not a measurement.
{"formula": "Sc6IrIn5", "space_group": "Immm", "property": "Bader charges", "method": {"name": "r²SCAN, with Bader's analysis of the density", "program": "our DFT code", "known_error": "In our tests on over 100 crystals, our DFT code's and VASP's mean charges of an element differed by 0.01 e in the median, and by about 0.3 e at most, in perchlorates, where our DFT code's match a calculation with all the electrons."}, "notes": ["Sites are numbered by element in the order of the structure's list, and are given only where an element's atoms differ by 0.05 e or more.", "A Bader charge is not an oxidation state: in a salt it's usually smaller, and in an alloy it also counts how the atoms share the space.", "Our own script averages the atoms' charges, and gives any maximum of the density on a bond between two like atoms of a non-metal or metalloid to those atoms.", "Electrons between the atoms, as in an electride, count as an atom's unless the density has a maximum there.", "The values leave out spin–orbit coupling."], "structure": {"cell": {"a": 4.523, "b": 8.271, "c": 13.646}, "sites": [["Sc", "4g", 0, 0.2057, 0], ["Sc", "8l", 0, 0.2679, 0.3404], ["Ir", "2b", 0, 0.5, 0.5], ["In", "2c", 0.5, 0.5, 0], ["In", "4i", 0, 0, 0.1837], ["In", "4j", 0.5, 0, 0.346]], "relaxed_in": "r²SCAN", "starting_structure": "a calculated one from the Alexandria database"}, "values": {"mean_charges_e": {"Sc": 1.4, "Ir": -2.61, "In": -1.16}, "charges_of_unlike_sites_e": {"In1": -1.01, "In2": -1.27, "In3": -1.13}, "mean_basin_volumes_Å3": {"Sc": 12.6, "Ir": 32.3, "In": 29.4}}, "ground_state": {"method": "r²SCAN", "program": "our DFT code", "energy_above_hull_meV_per_atom": 47, "magnetic_order": "none"}, "run_times": {"this_property": ["Our DFT code, r²SCAN single point with Bader charges (12 atoms, 432 k-points, spin-polarised): 61 s on 16 vCPUs (Intel Xeon)."]}}